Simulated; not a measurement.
{"formula": "Hf3Zr5N8", "space_group": "R-3m", "property": "electric field gradients and quadrupole couplings", "method": {"name": "r²SCAN", "program": "dft", "known_error": "In our tests on 74 crystals, 83 quadrupole couplings of various elements lay typically 10% from the measured ones, and within 25% four times in five, though small ones can be far off."}, "notes": ["The gradients are for atoms at rest. Vzz is the tensor's principal value of largest size. A coupling is the size of eQVzz/h, for the isotope's tabulated quadrupole moment Q (Stone, IAEA, INDC(NDS)-0833, 2021). A site's number counts its element's sites in the structure's order.", "Spin–orbit coupling is left out, which can move the gradients at and beside Hf. In our tests it moved some heavy elements' by next to nothing, and Bi's in Bi₂Se₃ by over half."], "caution": "Some of these results are doubtful; see the notes after them.", "structure": {"cell": {"a": 6.449, "c": 15.844}, "sites": [["Hf", "9d", 0.5, 0, 0.5], ["Zr", "3a", 0, 0, 0], ["Zr", "3b", 0, 0, 0.5], ["Zr", "9e", 0.5, 0, 0], ["N", "6c", 0, 0, 0.2462], ["N", "18h", 0.1641, 0.8359, 0.0859]], "relaxed_in": "r²SCAN", "starting_structure": "a calculated one from the Alexandria database"}, "values": {"sites": {"Hf": {"Vzz_1e21_V_per_m2": 1.65, "asymmetry": 0.94, "isotope": "177Hf", "quadrupole_coupling_size_MHz": 134, "highest_NQR_line_MHz": 26.0}, "Zr1": {"Vzz_1e21_V_per_m2": -1.1, "asymmetry": 0.0, "isotope": "91Zr", "quadrupole_coupling_size_MHz": 4.7, "highest_NQR_line_MHz": 1.41}, "Zr2": {"Vzz_1e21_V_per_m2": 0.82, "asymmetry": 0.0, "isotope": "91Zr", "quadrupole_coupling_size_MHz": 3.48, "highest_NQR_line_MHz": 1.04}, "Zr3": {"Vzz_1e21_V_per_m2": -0.67, "asymmetry": 0.91, "isotope": "91Zr", "quadrupole_coupling_size_MHz": 2.84, "highest_NQR_line_MHz": 0.763}, "N1": {"Vzz_1e21_V_per_m2": -0.05, "asymmetry": 0.0, "Vzz_axis": "along c", "isotope": "14N", "quadrupole_coupling_size_MHz": 0.023, "highest_NQR_line_MHz": 0.017}, "N2": {"Vzz_1e21_V_per_m2": -0.27, "asymmetry": 0.16, "Vzz_axis": "towards a neighbouring Zr", "isotope": "14N", "quadrupole_coupling_size_MHz": 0.132, "highest_NQR_line_MHz": 0.105}}}, "ground_state": {"method": "r²SCAN", "program": "dft", "energy_above_hull_meV_per_atom": 41, "magnetic_order": "none"}, "notes_on_the_results": {"notes": ["By Löwdin's projections, N1's p orbital along the axis of Vzz holds 1.42 electrons, and the two across it 1.42 each on average; N2's p orbital along the axis of Vzz holds 1.42 electrons, and the two across it 1.42 each on average. These counts move charge from anions to cations, so they compare only between sites with like neighbours, and to about 0.03 electron. In our tests an imbalance of under 0.2 electron followed the gradient poorly.", "At Hf, Zr1, Zr2 and Zr3, a coarser mesh of k-points may change the gradient by up to a quarter, or by 0.04 × 10²¹ V/m² where it is small.", "Where the asymmetry is near 1, Vzz's sign and axis say little."]}, "run_times": {"this_property": ["r²SCAN single point with electric field gradients, 2 runs (16 atoms): 8 s (8×8×8 k-mesh) and 12 s (1,024 k-points) on 16 vCPUs (AMD EPYC).", "r²SCAN single point (16 atoms, 8×8×8 k-mesh): 13 s on 16 vCPUs (AMD EPYC).", "Together these used 8.8 vCPU-minutes."]}}